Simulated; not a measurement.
{"formula": "Dy4GaSbS9", "space_group": "Aea2", "property": "relaxed structure and ground state", "method": {"name": "RPBE", "program": "our DFT code", "in_general": "The crystal is relaxed with density functional theory in our DFT code, a plane-wave PAW code, using RPBE, a GGA functional, with spin. DFT starts from a learned potential's guess (PET-MAD or PET-OMat) where that lies near the starting structure, and from the starting structure too where the guess goes far. A few collinear magnetic orders are tried wherever a moment survives, and the relaxation keeps the starting symmetry unless such an order lowers it. All this is at 0 K, for perfectly ordered crystals, without zero-point energy, spin–orbit coupling, a Hubbard U or long-range dispersion forces.", "caveats": ["Holding 4f in the core can leave false steps in formation energy against La and Lu, which keep it in the valence. We haven't measured them in RPBE. A frozen 4f shell overstates the lanthanides' contraction. In our r²SCAN tests against measured cells, insulators' volumes were typically 2% too large with Pr or Nd and 1 to 2% too small with Dy to Tm, against 0.5% too large with Y, La or Lu.", "Our PAW files hold the 4f electrons of Dy in the core, as those of a trivalent ion, so its 4f moments and levels are left out unless a method treats that shell by name."]}, "notes": ["Dy is calculated as trivalent, with its 4f electrons held in the core, so their moment and levels are left out. Its PAW file is pslibrary's, regenerated by Quantum ESPRESSO 7.5's atomic code with an added f projector that was set by agreement with VASP.", "Holding 4f in the core can leave false steps in formation energy against La and Lu, which keep it in the valence. We haven't measured them in RPBE. A frozen 4f shell overstates the lanthanides' contraction. In our r²SCAN tests against measured cells, insulators' volumes were typically 2% too large with Pr or Nd and 1 to 2% too small with Dy to Tm, against 0.5% too large with Y, La or Lu."], "structure": {"cell": {"a": 13.677, "b": 14.078, "c": 14.427}, "sites": [["Dy", "8b", 0.0977, 0.17, 0], ["Dy", "8b", 0.1056, 0.1092, 0.457], ["Dy", "8b", 0.1903, 0.1637, 0.721], ["Dy", "8b", 0.1917, 0.389, 0.4936], ["Ga", "8b", 0.0892, 0.3933, 0.2287], ["Sb", "8b", 0.1138, 0.4191, 0.7696], ["S", "4a", 0, 0, 0.0065], ["S", "4a", 0, 0, 0.6365], ["S", "8b", 0.019, 0.1923, 0.8184], ["S", "8b", 0.0716, 0.2556, 0.5744], ["S", "8b", 0.0834, 0.0929, 0.2637], ["S", "8b", 0.0987, 0.4097, 0.9408], ["S", "8b", 0.1877, 0.2987, 0.1339], ["S", "8b", 0.1973, 0.4834, 0.3174], ["S", "8b", 0.2454, 0.2305, 0.3898], ["S", "8b", 0.2445, 0.0579, 0.0722]], "relaxed_in": "RPBE", "starting_structure": "a measured one from the Crystallography Open Database", "before_relaxation": {"space_group": "Aea2", "cell": {"a": 13.476, "b": 13.81, "c": 14.011}, "sites": [["Dy", "8b", 0.1007, 0.1714, 0], ["Dy", "8b", 0.1037, 0.1111, 0.448], ["Dy", "8b", 0.183, 0.1655, 0.717], ["Dy", "8b", 0.1869, 0.3905, 0.4901], ["Ga", "8b", 0.0917, 0.3945, 0.2268], ["Sb", "8b", 0.113, 0.4199, 0.7597], ["S", "4a", 0, 0, 0.0085], ["S", "4a", 0, 0, 0.6344], ["S", "8b", 0.0104, 0.1956, 0.8212], ["S", "8b", 0.0681, 0.2534, 0.5738], ["S", "8b", 0.0818, 0.0944, 0.2499], ["S", "8b", 0.0991, 0.4103, 0.9335], ["S", "8b", 0.1902, 0.301, 0.1311], ["S", "8b", 0.1966, 0.4888, 0.3156], ["S", "8b", 0.2453, 0.2338, 0.3845], ["S", "8b", 0.2485, 0.0574, 0.0693]]}}, "values": {"volume_Å3_per_atom": 23.15, "density_g_per_cm3": 5.4, "formation_energy_eV_per_atom": -1.472, "band_gap_eV": 2.3, "least_direct_gap_eV": 2.31, "magnetic_order_without_4f_moments": "none"}, "measured": ["Measured at an unlisted temperature: a = 13.476 Å, b = 13.810 Å and c = 14.011 Å (Chen et al., Journal of the American Chemical Society, 2011; COD 4105843). The relaxed volume is 6.5% larger. In the measured cell, the relaxed fractional coordinates put every atom within 0.16 Å of its measured place."], "notes_on_the_results": {"notes": ["Relaxed Dy₄GaSbS₉: space group Aea2, 60 atoms in the primitive cell, 23.15 Å³ per atom, 5.40 g/cm³", "Neighbours: Dy1 has 7 S (6 at 2.74 to 2.92 and 1 at 3.48 Å) [2 more S at 3.96 Å]. Dy2 has 7 S (6 at 2.71 to 2.82 and 1 at 3.34 Å) [2 more S at 3.80 to 3.84 Å]. Dy3 has 8 S at 2.76 to 3.68 Å. Dy4 has 7 S at 2.73 to 3.06 Å. Ga has 4 S at 2.31 to 2.35 Å [GaS₄ tetrahedron, angles 105 to 114°]. Sb has 4 S (2 at 2.48, 1 at 2.70 and 1 at 2.82 Å) [SbS₄, all to one side, with angles of 81 to 160°]. S1 has 4 Dy (2 at 2.74 and 2 at 3.06 Å). S2 has 2 Ga at 2.35 Å (111° apart) and 4 Dy (2 at 3.34 and 2 at 3.68 Å). S3 has 1 Ga at 2.31 Å and 2 Dy at 2.76 and 2.85 Å. S4 and S9 have 4 Dy at 2.71 to 2.96 Å. S5 has 2 Sb at 2.48 and 2.70 Å and 2 Dy at 2.82 and 3.31 Å. S6 has 1 Sb at 2.48 Å and 4 Dy (2 at 2.82, 1 at 2.98 and 1 at 3.48 Å). S7 has 1 Ga at 2.34 Å and 3 Dy (1 at 2.82, 1 at 2.90 and 1 at 2.92 Å). S8 has 1 Ga at 2.33 Å, 1 Sb at 2.82 Å and 2 Dy at 2.87 and 2.90 Å. S10 has 4 Dy (1 at 2.73, 1 at 2.74 and 2 at 2.76 Å). The shortest Dy–Sb distance is 3.81 Å, Sb–Sb 3.86 Å, Ga–Ga 3.87 Å and Dy–Ga 3.91 Å.", "Formation energy: −1.472 eV per atom, from hcp Dy (space group P6_3/mmc), α-Ga (space group Cmce), rhombohedral Sb (space group R-3m) and orthorhombic S₈ (space group Fddd).", "Magnetism: no moments survive from a start with parallel spins. Dy's 4f moment is left out, since its 4f electrons are held in the core.", "Band gap (RPBE): 2.30 eV, indirect, from a point near k = (0.36, 0.01, 0) to the zone-boundary point k = (0, 0, 1). The least direct gap is 2.31 eV, at the zone-boundary point k = (0, 0, 1). Here k is in the reciprocal axes of the conventional cell."]}, "run_times": {"this_calculation": ["The learned potential PET-OMat, first guess at the structure, which DFT may not use (60 atoms): 9 s on 4 vCPUs (Intel Xeon).", "Our DFT code, RPBE single point, 2 runs (60 atoms): 40 s (8 k-points, spin-polarised) and 2.3 min (32 k-points) on 16 vCPUs.", "Our DFT code, RPBE relaxation (60 atoms, 8 k-points, 8 steps): 2.9 min on 16 vCPUs (AMD EPYC).", "Our DFT code, RPBE single point with band energies, 3 runs (60 atoms, 8 k-points): from 2.0 min (bands at 23 k-points) to 4.3 min (bands at 27 k-points) on 16 vCPUs, summing to 8.6 min.", "Together these used 3.9 vCPU-hours."]}}